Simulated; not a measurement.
{"formula": "CaAg6Zn6", "space_group": "Immm", "property": "electric field gradients and quadrupole couplings", "method": {"name": "r²SCAN", "program": "dft", "known_error": "In our tests on 74 crystals, 83 quadrupole couplings of various elements lay typically 10% from the measured ones, and within 25% four times in five, though small ones can be far off."}, "notes": ["The gradients are for atoms at rest. Vzz is the tensor's principal value of largest size. A coupling is the size of eQVzz/h, for the isotope's tabulated quadrupole moment Q (Stone, IAEA, INDC(NDS)-0833, 2021). A site's number counts its element's sites in the structure's order."], "caution": "Some of these results are doubtful; see the notes after them.", "structure": {"cell": {"a": 5.136, "b": 9.133, "c": 9.258}, "sites": [["Ca", "2a", 0, 0, 0], ["Ag", "4g", 0, 0.3484, 0], ["Ag", "4h", 0, 0.3014, 0.5], ["Ag", "4i", 0, 0, 0.3482], ["Zn", "4j", 0.5, 0, 0.2292], ["Zn", "8k", 0.25, 0.25, 0.25]], "relaxed_in": "r²SCAN", "starting_structure": "a calculated one from the Open Quantum Materials Database"}, "values": {"sites": {"Ca": {"Vzz_1e21_V_per_m2": -0.78, "asymmetry": 0.24, "isotope": "43Ca", "quadrupole_coupling_size_MHz": 0.769, "highest_NQR_line_MHz": 0.164}, "Ag1": {"Vzz_1e21_V_per_m2": -2.72, "asymmetry": 0.54}, "Ag2": {"Vzz_1e21_V_per_m2": -5.78, "asymmetry": 0.06}, "Ag3": {"Vzz_1e21_V_per_m2": 3.07, "asymmetry": 0.58}, "Zn1": {"Vzz_1e21_V_per_m2": -2.08, "asymmetry": 0.49, "Vzz_axis": "along b", "isotope": "67Zn", "quadrupole_coupling_size_MHz": 6.15, "highest_NQR_line_MHz": 1.77}, "Zn2": {"Vzz_1e21_V_per_m2": -1.34, "asymmetry": 0.84, "Vzz_axis": "at 35° to its shortest bond (to Zn)", "isotope": "67Zn", "quadrupole_coupling_size_MHz": 3.96, "highest_NQR_line_MHz": 1.07}}}, "ground_state": {"method": "r²SCAN", "program": "dft", "energy_above_hull_meV_per_atom": 0, "magnetic_order": "none"}, "notes_on_the_results": {"notes": ["At Zn1, a coarser mesh of k-points changes the gradient by 6%.", "At Zn2, a coarser mesh of k-points changes the gradient by 12%.", "At Ca, Ag1, Ag2 and Ag3, a coarser mesh of k-points may change the gradient by up to a quarter, or by 0.04 × 10²¹ V/m² where it is small.", "Where the asymmetry is near 1, Vzz's sign and axis say little."]}, "run_times": {"this_property": ["r²SCAN single point with electric field gradients, 2 runs (13 atoms): 15 s (500 k-points) and 20 s (1,029 k-points) on 16 vCPUs (AMD EPYC)."]}}